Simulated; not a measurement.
{"formula": "Tl4S3", "space_group": "P2_1/c", "property": "Bader charges", "method": {"name": "r²SCAN+rVV10, with Bader's analysis of the density", "program": "our DFT code", "known_error": "In our tests on over 100 crystals, our DFT code's and VASP's mean charges of an element differed by 0.01 e in the median, and by about 0.3 e at most, in perchlorates, where our DFT code's match a calculation with all the electrons."}, "notes": ["Sites are numbered by element in the order of the structure's list, and are given only where an element's atoms differ by 0.05 e or more.", "A Bader charge is not an oxidation state: in a salt it's usually smaller, and in an alloy it also counts how the atoms share the space.", "Our own script averages the atoms' charges, and gives any maximum of the density on a bond between two like atoms of a non-metal or metalloid to those atoms.", "The values leave out spin–orbit coupling.", "The remaining notes are on the crystal's structure and ground state.", "Without spin–orbit coupling, a narrow gap in r²SCAN+rVV10 of a compound of Sb, Te, Hg or Tl can be too wide as well as too narrow."], "structure": {"cell": {"a": 7.712, "b": 12.999, "c": 7.97, "beta": 103.59}, "sites": [["Tl", "4e", 0.0542, -0.001, 0.2842], ["Tl", "4e", 0.16, 0.2309, 0.034], ["Tl", "4e", 0.3783, 0.6854, 0.5893], ["Tl", "4e", 0.3846, 0.5579, 0.2064], ["S", "4e", 0.0559, 0.7502, 0.2674], ["S", "4e", 0.2674, 0.0448, 0.034], ["S", "4e", 0.409, 0.1421, 0.553]], "relaxed_in": "r²SCAN+rVV10", "starting_structure": "a measured one from the Crystallography Open Database"}, "values": {"mean_charges_e": {"Tl": 0.65, "S": -0.86}, "charges_of_unlike_sites_e": {"Tl1": 0.56, "Tl2": 0.89, "Tl3": 0.59, "Tl4": 0.54, "S1": -0.82, "S2": -0.89, "S3": -0.87}, "mean_basin_volumes_Å3": {"Tl": 27.4, "S": 28.1}}, "ground_state": {"method": "r²SCAN+rVV10", "program": "our DFT code", "energy_above_hull_meV_per_atom": 0, "magnetic_order": "none"}, "run_times": {"this_property": ["Our DFT code, r²SCAN+rVV10 single point with Bader charges (28 atoms, 63 k-points): 29 s on 16 vCPUs (AMD EPYC)."]}}